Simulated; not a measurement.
{"formula": "CePtIn4", "space_group": "Cmcm", "property": "a calculation that gave no result", "of": {"calculation": "small strains"}, "method": {"name": "small strains, for the crystal as relaxed in r²SCAN", "program": "The DFT code for the ground state"}, "notes": ["The remaining notes are on the crystal's structure and ground state.", "r²SCAN leaves the 4f electron of trivalent Ce at the Fermi level, which can make an insulator a metal. A partly filled 4f shell has several states in r²SCAN, and a calculation can end in one that is up to 0.1 eV per atom above the lowest.", "r²SCAN can give a metal moments that are too large, or that the real one lacks, and can choose the wrong order."], "structure": {"cell": {"a": 4.557, "b": 16.957, "c": 7.397}, "sites": [["Ce", "4c", 0, 0.3794, 0.25], ["Pt", "4c", 0, 0.7243, 0.25], ["In", "4a", 0, 0, 0], ["In", "4c", 0, 0.5674, 0.25], ["In", "8f", 0, 0.1834, 0.0479]], "relaxed_in": "r²SCAN", "starting_structure": "a calculated one from the Open Quantum Materials Database"}, "ground_state": {"method": "r²SCAN", "program": "dft", "energy_above_hull_meV_per_atom": 2, "magnetic_order": "antiferromagnetic"}, "notes_on_the_results": {"notes": ["A strained cell's electrons did not reach self-consistency."]}, "run_times": {"this_calculation": ["r²SCAN relaxation in a fixed cell for the elastic constants, with its SCF unconverged, 17 runs (24 atoms, 6×6×6 k-mesh, spin-polarised): from 10 min to 93 min (4 steps) on 16 vCPUs, summing to 7.2 h.", "r²SCAN relaxation in a fixed cell for the elastic constants, 6 runs (24 atoms, 6×6×6 k-mesh, spin-polarised): from 14 min to 2.2 h (both of those: 5 steps) on 16 vCPUs, summing to 4.3 h.", "Together these used 184 vCPU-hours."]}}